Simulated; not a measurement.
{"formula": "CuRh2S4", "space_group": "Fd-3m", "property": "relaxed structure and ground state", "method": {"name": "BEEF-vdW", "program": "VASP 6.6.1", "in_general": "The crystal is relaxed with density functional theory in VASP, a plane-wave PAW code, using BEEF-vdW, a nonlocal van der Waals functional that was trained on molecules, solids and surfaces, with spin. DFT starts from a learned potential's guess (PET-MAD or PET-OMat) where that lies near the starting structure, and from the starting structure too where the guess goes far. A few collinear magnetic orders are tried wherever a moment survives, and the relaxation keeps the starting symmetry unless such an order lowers it. All this is at 0 K, for perfectly ordered crystals, without zero-point energy, spin–orbit coupling or a Hubbard U. VASP gives the energies, forces and stresses, and our own optimiser moves the atoms and the cell, with the stress corrected for the finite cutoff."}, "structure": {"origin_choice": 2, "cell": {"a": 9.931}, "sites": [["Cu", "8a", 0.125, 0.125, 0.125], ["Rh", "16d", 0.5, 0.5, 0.5], ["S", "32e", 0.2597, 0.2597, 0.2597]], "relaxed_in": "BEEF-vdW", "starting_structure": "a measured one from the Crystallography Open Database", "before_relaxation": {"space_group": "Fd-3m", "origin_choice": 2, "cell": {"a": 9.791}, "sites": [["Cu", "8a", 0.125, 0.125, 0.125], ["Rh", "16d", 0.5, 0.5, 0.5], ["S", "32e", 0.259, 0.259, 0.259]]}}, "values": {"volume_Å3_per_atom": 17.49, "density_g_per_cm3": 5.39, "formation_energy_eV_per_atom": -0.421, "band_gap_eV": 0.0, "magnetic_order": "none"}, "measured": ["Measured at an unlisted temperature: a = 9.791 Å (Riedel et al., Journal of Solid State Chemistry, 1981; COD 9012150). The relaxed volume is 4.3% larger. In the measured cell, the relaxed fractional coordinates put every atom within 0.02 Å of its measured place."], "notes_on_the_results": {"notes": ["Relaxed CuRh₂S₄: space group Fd-3m, 14 atoms in the primitive cell, 17.49 Å³ per atom, 5.39 g/cm³", "Neighbours: Cu has 4 S at 2.32 Å [CuS₄ tetrahedron]. Rh has 6 S at 2.39 Å [RhS₆ octahedron, angles 85 to 95°]. S has 1 Cu at 2.32 Å and 3 Rh at 2.39 Å. The shortest Rh–Rh distance is 3.51 Å.", "Formation energy: −0.421 eV per atom, from fcc Cu (space group Fm-3m), fcc Rh (space group Fm-3m) and orthorhombic S₈ (space group Fddd).", "Magnetism: no moments. No lower state came from starting with parallel or opposed spins.", "Band gap (BEEF-vdW): none, so it is a metal. The density of states at the Fermi level, averaged over about 0.1 eV, is 0.81 per eV per atom."]}, "run_times": {"this_calculation": ["VASP, BEEF-vdW single point, 6 runs (14 atoms): from 39 s (5×5×5 k-mesh, light settings) to 3.6 min (5×5×5 k-mesh, spin-polarised, light settings) on 16 vCPUs, summing to 9.5 min.", "VASP, BEEF-vdW single point, 2 runs (28 atoms, 64 k-points, spin-polarised, light settings): 3.7 to 5.6 min each on 32 vCPUs.", "The learned potential PET-OMat, finite-difference Hessian to precondition DFT's relaxation (14 atoms): 8 s on 4 vCPUs (Intel Xeon).", "VASP, BEEF-vdW relaxation (14 atoms, 5×5×5 k-mesh, 3 steps): 3.0 min on 16 vCPUs (Intel Xeon).", "VASP, BEEF-vdW single point with band energies (14 atoms, 6×6×6 k-mesh, bands at 32 k-points): 2.4 min on 16 vCPUs (Intel Xeon).", "Together these used 8.9 vCPU-hours."]}}